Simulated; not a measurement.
{"formula": "In2Se5", "space_group": "Cc", "property": "lattice thermal conductivity", "of": {"temperature_K": 300}, "method": {"name": "the phonons' Boltzmann equation with three-phonon, four-phonon and isotope scattering, and wave-like tunnelling between branches, on forces from r²SCAN+rVV10", "program": "The DFT code, phono3py 4.13 and FourPhonon 1.3, with our own scripts for the force constants", "known_error": "In our test of r²SCAN+rVV10 near 300 K on 14 crystals of layers or chains, and none of molecules, it was typically a factor of 1.4 from the measured value, and mostly too high."}, "notes": ["The conductivity is a mean over directions, for the perfect lattice as it is at 0 K, whether or not that survives to this temperature.", "The force constants were fitted to the forces in 142 randomly displaced supercells, with Born charges found by perturbation theory with r²SCAN.", "Across weak bonds the value is the least sure: in three layered crystals, other random supercells moved it by 11 to 24%, and the ratio of the best direction to the worst by up to 37%.", "The strongest bonds set the cubic forces' share, which says little of a loosely held atom.", "The carriers' medians are weighted by the heat that each mode carries, and that of the free path needn't be the product of the other two. These medians follow whichever modes still carry the heat, so more scattering can raise them.", "The carriers' speed along a direction is only its part that way, and the figures that name no direction are of the mean.", "Branches are counted from the lowest at each wavevector.", "The phonons' mesh has 450 wavevectors, and a listed mode's share of the heat is that of all its equivalent wavevectors together. The modes nearest Γ also stand for the longer waves that the mesh misses, so their shares, and those of the lowest frequencies, depend on the mesh. The four-phonon rates are sampled at random, so the lifetime and share of a mode that is scattered mostly that way can be far off.", "Tunnelling between branches is in the conductivity, and is left out of the shares of the heat and of the medians.", "An element's sites are numbered in the order in which the structure lists them.", "Wavevectors q are in the reciprocal axes of the conventional cell.", "The remaining notes are on the crystal's structure and ground state.", "The gap in r²SCAN+rVV10 is typically 20 to 30% too narrow, by our tests."], "structure": {"cell": {"a": 4.091, "b": 15.516, "c": 12.247, "beta": 93.76}, "sites": [["In", "4a", 0, -0.0025, 0], ["In", "4a", 0.0418, 0.3797, 0.1914], ["Se", "4a", 0.0438, 0.0156, 0.7234], ["Se", "4a", 0.0786, 0.311, 0.6002], ["Se", "4a", 0.405, 0.3442, 0.4496], ["Se", "4a", 0.4629, 0.2765, 0.7476], ["Se", "4a", 0.4907, 0.1058, 0.4704]], "relaxed_in": "r²SCAN+rVV10", "starting_structure": "a guess, made by putting other elements into another crystal's structure, and relaxing or resizing it with learned potentials"}, "values": {"conductivity_W_per_m_K": 1.0, "conductivity_by_axis_W_per_m_K": {"a": 2.0, "b": 0.67, "c": 0.45}, "isotopically_pure_conductivity_W_per_m_K": 1.0, "conductivity_in_100_nm_grains_W_per_m_K": 0.84, "conductivity_by_axis_within_one_100_nm_grain_W_per_m_K": {"a": 1.7, "b": 0.51, "c": 0.36}, "frequency_below_which_heat_is_carried_in_100_nm_grains_cm-1": {"50%": 34, "90%": 77}, "percent_of_heat_by_the_lowest_three_branches_in_100_nm_grains": 51, "lattice_thermal_diffusivity_mm2_per_s": 0.72, "isochoric_heat_capacity_MJ_per_m3_K": 1.43, "heat_carriers": {"median_free_path_nm": 12, "median_speed_km_per_s": 1.2, "median_lifetime_ps": 11, "percent_of_heat_capacity_that_carries_half_the_heat": 2.1}, "heat_carriers_along_the_best_direction": {"median_speed_km_per_s": 1.0, "median_lifetime_ps": 7.8, "percent_of_heat_capacity_that_carries_half_the_heat": 2.9}, "heat_carriers_along_the_worst_direction": {"median_speed_km_per_s": 0.73, "median_lifetime_ps": 17, "percent_of_heat_capacity_that_carries_half_the_heat": 0.41}, "frequency_below_which_heat_is_carried_cm-1": {"50%": 29, "90%": 76}, "percent_of_heat_by_frequency_cm-1": {"0 to 10": 6, "10 to 20": 25, "20 to 30": 20, "30 to 40": 14, "40 to 50": 10, "50 to 60": 7, "60 to 70": 6, "70 to 80": 5, "80 to 90": 2, "90 to 100": 2, "over 100": 4}, "percent_of_heat_by_branch": {"1": 17, "2": 22, "3": 18, "4": 6, "5": 4, "6": 3, "7 to 42": 30}, "modes_that_carry_the_most_heat": [{"branch": 3, "at": "q = (1/15, 0, 0)", "equivalent_wavevectors": 2, "frequency_cm-1": 17, "speed_km_per_s": 2.9, "lifetime_ps": 40, "percent_of_heat": 2.9}, {"branch": 3, "at": "q = (0, 1/3, 0)", "equivalent_wavevectors": 2, "frequency_cm-1": 19, "speed_km_per_s": 2.5, "lifetime_ps": 30, "percent_of_heat": 2.1}, {"branch": 3, "at": "q = (1/15, 1/3, 0)", "equivalent_wavevectors": 4, "frequency_cm-1": 23, "speed_km_per_s": 2.3, "lifetime_ps": 21, "percent_of_heat": 2.1}, {"branch": 2, "at": "q = (1/15, 1/3, 0)", "equivalent_wavevectors": 4, "frequency_cm-1": 16, "speed_km_per_s": 1.7, "lifetime_ps": 39, "percent_of_heat": 2.0}, {"branch": 2, "at": "q = (0, 1/3, 0)", "equivalent_wavevectors": 2, "frequency_cm-1": 10, "speed_km_per_s": 1.3, "lifetime_ps": 71, "percent_of_heat": 1.4}, {"branch": 1, "at": "q = (1/15, 0, 0)", "equivalent_wavevectors": 2, "frequency_cm-1": 7, "speed_km_per_s": 1.3, "lifetime_ps": 99, "percent_of_heat": 1.4}, {"branch": 3, "at": "q = (0, 0, 1/5)", "equivalent_wavevectors": 2, "frequency_cm-1": 13, "speed_km_per_s": 2.2, "lifetime_ps": 32, "percent_of_heat": 1.3}, {"branch": 3, "at": "q = (1/15, 1/3, −1/5)", "equivalent_wavevectors": 4, "frequency_cm-1": 24, "speed_km_per_s": 2.1, "lifetime_ps": 17, "percent_of_heat": 1.2}], "heat_capacity_weighted_anharmonic_linewidth_percent_of_frequency": 2.4, "cubic_forces_at_classical_thermal_displacements_percent_of_harmonic": 20, "four_phonon_percent_of_heat_carrying_phonons_scattering": 16, "tunnelling_percent_of_conductivity": 8}, "ground_state": {"method": "r²SCAN+rVV10", "program": "dft", "energy_above_hull_meV_per_atom": 19, "magnetic_order": "none"}, "notes_on_the_results": {"notes": ["The conductivity would be 21% higher without four-phonon scattering, and 4% lower in the relaxation-time approximation.", "Our own correction for the longest sound waves, which phono3py's mesh samples poorly, gives 10% of the conductivity.", "The grains' walls are taken to scatter every phonon. The conductivity in grains includes 0.08 W/(m K) of tunnelling, which was calculated again with the walls' scattering added to the modes' widths. The values by axis within one grain include tunnelling.", "Tunnelling isn't calculated again for the mean values without four-phonon scattering and with one isotope of each element, but is held at 0.08 W/(m K).", "By the fitted force constants, the lowest optical mode at Γ is 25 cm⁻¹, moving the atoms mostly along b, with 62% of its kinetic energy on Se (16% on Se5 and 16% on Se3) and 38% on In (23% on In1 and 15% on In2); and the lowest mode of the waves that double the cell, at q = (0, 0, 1/2), is 13 cm⁻¹, with 63% of its kinetic energy on Se (14% on Se3 and 13% on Se5) and 37% on In (19% on In1 and 18% on In2). Under 40 cm⁻¹ the fit can be off by tens of cm⁻¹, and can hide a weak instability. A mode can be low because its atoms are heavy, so these shares needn't show which atom is held most loosely.", "A separate calculation of its harmonic spectrum, by frozen waves, found no imaginary mode at its own wavevectors.", "The remaining notes are on the crystal's structure and ground state.", "An estimate puts this formula's other structure higher. It rests on a stored DFT result in the DFT code's r²SCAN, shifted by a fit to the scale of the DFT code's r²SCAN+rVV10. Only the shift depends on a structure that a learned potential relaxed."]}, "run_times": {"this_property": ["Drawing of randomly displaced supercells: 1 s on 4 vCPUs (AMD EPYC).", "r²SCAN+rVV10 single point, 146 runs: from 12 s (42 atoms, 2×2×2 k-mesh) to 54 s (70 atoms, 8 k-points) on 16 vCPUs, summing to 56 min.", "r²SCAN DFPT permittivity and Born charges with their ground state (14 atoms, 45 k-points, further k-points of its own for the field's response): 1.7 min on 16 vCPUs (AMD EPYC).", "phono3py and FourPhonon, phonon Boltzmann transport with three-phonon scattering and randomly sampled four-phonon processes, after a fit of force constants to given forces (14 atoms, 450 three-phonon q-points): 6.3 min on 16 vCPUs (Intel Xeon).", "Together these used 17 vCPU-hours."]}}